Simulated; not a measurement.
{"formula": "YbCrF5", "space_group": "C2/c", "property": "a calculation that gave no result", "of": {"calculation": "a hybrid functional", "settings": {"hybrid": "HSE06"}}, "method": {"name": "a hybrid functional, for the crystal as relaxed in r²SCAN+U (U = 1 eV on Cr)", "program": "dft"}, "notes": ["The remaining notes are on the crystal's structure and ground state.", "r²SCAN binds trivalent Yb too weakly, by about 0.6 eV for each Yb atom beyond its usual error, and divalent YbCl₂ by 0.4, in our tests against measurement. It also puts Yb's filled 4f levels too high, which narrows the gap of a compound of divalent Yb or closes it.", "r²SCAN+U can choose the wrong magnetic order, or give one to a crystal that really has none."], "caution": "The crystal's structure or ground state is in some doubt; see the notes after the results.", "structure": {"cell": {"a": 9.045, "b": 6.463, "c": 7.75, "beta": 115.32}, "sites": [["Yb", "4e", 0, 0.4507, 0.25], ["Cr", "4a", 0, 0, 0], ["F", "4e", 0, 0.0913, 0.25], ["F", "8f", 0.0116, 0.3037, 0.969], ["F", "8f", 0.234, 0.0226, 0.6201]], "relaxed_in": "r²SCAN+U (U = 1 eV on Cr)", "starting_structure": "a guess, made by putting other elements into another crystal's structure, and relaxing or resizing it with learned potentials"}, "ground_state": {"method": "r²SCAN+U", "program": "dft", "energy_above_hull_meV_per_atom": 0, "magnetic_order": "antiferromagnetic"}, "notes_on_the_results": {"notes": ["The run of HSE06 didn't finish.", "The remaining notes are on the crystal's structure and ground state.", "The lowest calculated mixture of competing phases rests on the fitted energy of Cr, with which that metal's compounds are usually off by 0.1 eV for each of its atoms, and seldom by over 0.3. Alloys and other metal-rich compounds of Cr are left out in r²SCAN+U, and one of them might lower the mixture.", "The crystal comes out as a metal with its U, which suits insulators: a U favours moments, and an order of charges or orbitals that would open a gap can be missed."]}, "run_times": {"this_calculation": ["HSE06 single point with band energies, with its SCF unconverged, 3 runs (28 atoms, 40 k-points, bands at 11 k-points, spin-polarised): 5.6 to 8.6 min each on 32 vCPUs, summing to 21 min.", "HSE06 single point with band energies, unfinished (28 atoms, 40 k-points, bands at 11 k-points, spin-polarised): 10 h on 32 vCPUs (Intel Xeon).", "PBEsol+U single point, 2 runs (28 atoms, 8 k-points, spin-polarised): 4.6 to 14 min each on 4 vCPUs.", "PBEsol+U search for the lowest filling of the orbitals (28 atoms, 8 k-points, spin-polarised, light settings): 8.5 min on 4 vCPUs (Intel Xeon).", "Together these used 333 vCPU-hours."]}}